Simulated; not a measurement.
{"formula": "GaOF", "space_group": "P2_1/c", "property": "Bader charges", "method": {"name": "r²SCAN, with Bader's analysis of the density", "program": "our DFT code", "known_error": "In our tests on over 100 crystals, our DFT code's and VASP's mean charges of an element differed by 0.01 e in the median, and by about 0.3 e at most, in perchlorates, where our DFT code's match a calculation with all the electrons."}, "notes": ["A Bader charge is not an oxidation state: in a salt it's usually smaller, and in an alloy it also counts how the atoms share the space.", "Our own script averages the atoms' charges, and gives any maximum of the density on a bond between two like atoms of a non-metal or metalloid to those atoms.", "The remaining notes are on the crystal's structure and ground state.", "The gap in r²SCAN is typically 20 to 30% too narrow, by our tests."], "caution": "The crystal's structure or ground state is in some doubt; see the notes after the results.", "structure": {"cell": {"a": 4.939, "b": 4.736, "c": 6.159, "beta": 101.65}, "sites": [["Ga", "4e", 0.2074, 0.0952, 0.1847], ["O", "4e", 0.0862, 0.182, 0.8866], ["F", "4e", 0.4516, 0.8151, 0.3196]], "relaxed_in": "r²SCAN", "starting_structure": "a calculated one from the Open Quantum Materials Database"}, "values": {"mean_charges_e": {"Ga": 2.08, "O": -1.31, "F": -0.77}, "mean_basin_volumes_Å3": {"Ga": 7.8, "O": 14.1, "F": 13.3}}, "ground_state": {"method": "r²SCAN", "program": "our DFT code", "energy_above_hull_meV_per_atom": 40, "magnetic_order": "none"}, "notes_on_the_results": {"notes": ["The remaining notes are on the crystal's structure and ground state.", "The crystal's relaxation moved far from the starting structure.", "Another structure of this formula, one from OQMD in space group P4_12_12, lies 26 meV per atom below the crystal."]}, "run_times": {"this_property": ["Our DFT code, r²SCAN single point with Bader charges (12 atoms, 280 k-points): 21 s on 4 vCPUs (Intel Xeon)."]}}